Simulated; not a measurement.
{"formula": "MgB3O3(OH)5·5H2O", "space_group": "P-1", "property": "band gap under pressure", "method": {"name": "r²SCAN+rVV10, from cells of slightly less and more volume with the shape and atoms relaxed, at 0 K", "program": "dft", "known_error": "In our tests of r²SCAN on nine mostly stiff crystals without moments, the gap's dE/d ln V was on average 1.0 eV from the measured one and its dE/dP 7 meV per GPa, though a soft crystal's error per GPa can be many times that."}, "notes": ["Its molecules, chains or layers are only weakly bound to one another, so the modulus, and any slope per GPa, is rough.", "The remaining notes are on the crystal's structure and ground state.", "The gap in r²SCAN+rVV10 is typically 20 to 30% too narrow, by our tests."], "caution": "The crystal's structure or ground state is in some doubt; see the notes after the results.", "structure": {"cell": {"a": 6.376, "b": 8.246, "c": 10.443, "alpha": 105.75, "beta": 99.14, "gamma": 109.24}, "sites": [["Mg", "2i", 0.1958, 0.3463, 0.2689], ["H", "2i", 0.0419, 0.7226, 0.19], ["H", "2i", 0.0292, 0.297, 0.4659], ["H", "2i", 0.0819, 1.0179, 0.8743], ["H", "2i", 0.1364, 0.5468, 0.7599], ["H", "2i", 0.1737, 0.2508, 0.7664], ["H", "2i", 0.146, 0.9044, 0.4017], ["H", "2i", 0.1947, 0.0271, 0.1647], ["H", "2i", 0.1824, 0.7269, -0.0005], ["H", "2i", 0.2294, 0.2285, 0.4788], ["H", "2i", 0.2441, 0.5227, 0.0819], ["H", "2i", 0.2898, 0.3373, 0.0295], ["H", "2i", 0.3177, 0.6883, 0.4536], ["H", "2i", 0.377, 0.5336, 0.616], ["H", "2i", 0.4239, 0.7055, 0.3281], ["H", "2i", 0.4054, 0.1216, 1.028], ["B", "2i", 0.3064, 0.9833, 0.6027], ["B", "2i", 0.3522, 0.7678, 0.7265], ["B", "2i", 0.4957, 0.8835, 0.1456], ["O", "2i", 0.0492, 0.2897, 0.7427], ["O", "2i", 0.0743, 0.0721, 0.1826], ["O", "2i", 0.1431, 0.6681, 0.7641], ["O", "2i", 0.1937, 0.3327, 0.4697], ["O", "2i", 0.213, 0.3999, 0.0875], ["O", "2i", 0.2434, 0.0151, 0.4826], ["O", "2i", 0.2573, 0.7417, 0.0927], ["O", "2i", 0.2659, 0.8091, 0.6001], ["O", "2i", 0.3331, 0.6186, 0.3661], ["O", "2i", 0.3614, 0.1553, 0.9468], ["O", "2i", 0.4064, 0.1318, 0.7218], ["O", "2i", 0.4755, 0.6493, 0.6907], ["O", "2i", 0.4901, 0.0636, 0.1655]], "relaxed_in": "r²SCAN+rVV10", "starting_structure": "a measured one from the Crystallography Open Database"}, "values": {"gap_slope_with_pressure_meV_per_GPa": 123, "gap_slope_with_log_volume_eV": -5.33, "least_direct_gap_slope_with_log_volume_eV": -5.83, "hydrostatic_bulk_modulus_GPa": 43.2}, "ground_state": {"method": "r²SCAN+rVV10", "program": "dft", "energy_above_hull_meV_per_atom": 0, "band_gap_eV": 5.73, "magnetic_order": "none"}, "notes_on_the_results": {"notes": ["With 2% less and more volume (steps of 0.02 in ln V), and the shape and atoms relaxed, the pressure changes by +0.92 and −0.81 GPa, which is a bulk modulus of 43.2 GPa. Each 1% of volume changes a by 0.23%, b by 0.27% and c by 0.56%, and the angles too.", "The r²SCAN+rVV10 gap changes by +107 meV when squeezed and by −106 meV when stretched, so dE/d ln V is −5.33 eV and dE/dP is 123.3 meV per GPa.", "The least direct gap changes by +118 meV when squeezed and by −115 meV when stretched, so its dE/d ln V is −5.83 eV and its dE/dP is 135.1 meV per GPa.", "The remaining notes are on the crystal's structure and ground state.", "Learned potentials relaxed some other structures of this formula and put them higher, and DFT didn't calculate them, so one may still be lower."]}, "run_times": {"this_property": ["r²SCAN+rVV10 relaxation in a fixed cell, 10 runs (64 atoms, 96 k-points): from 38 s (1 step) to 2.5 min (6 steps) on 16 vCPUs, summing to 12 min.", "r²SCAN+rVV10 relaxation in a fixed cell (64 atoms, 96 k-points, 7 steps): 6 s on one H100 GPU.", "r²SCAN+rVV10 single point with band energies, 3 runs (64 atoms, 24 k-points, bands at 76 k-points): 18 to 24 s each on 16 vCPUs (AMD EPYC), summing to 65 s.", "Together these used 3.5 vCPU-hours and 6 s of an H100."]}}